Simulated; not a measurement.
{"formula": "K5Cd3F12", "space_group": "P-62m", "property": "orbital make-up of the electronic states", "method": {"name": "r²SCAN, with Löwdin's projections of the states", "program": "our DFT code", "known_error": "In our tests on 61 crystals, our DFT code and VASP agreed within 0.05 eV on a centre and 1 point on a share nine times in ten, but another choice of orbitals often changes a share by 10 to 60% of itself, and typically moves a centre by 0.1 eV, or by 0.3 for an early metal's d and 0.7 for a metal's p."}, "notes": ["Our DFT code projects the states on free atoms' orbitals, made orthogonal by Löwdin's method, and our own script averages over energy, so counts and shares are approximate.", "A shell's centre is the mean energy of the middle 80% of its filled states, over all its element's atoms, and its marks are the means around their 10% and 90% points. Its count includes its share of the bonds, so a formally empty shell has one too.", "What a shell has below the lowest energy that is counted, as in the 2s bands of N, O and F, is left out, so its count can be short.", "In our tests against measurement (in arXiv:1505.05245 and arXiv:2007.11150), r²SCAN put the d states of Zn and Cd 1.6 to 3.2 eV too high.", "Energies are from the Fermi level, and states are counted down to −12 eV, or −17 for K 3p and Cd 4d. A shell may have gaps between its marks, so its centre is a mean and needn't be a level. Weight in a distant band can pull a mark far out, and the centre too.", "Densities of states are of both spins, and are converged to about 5%, except beside narrow peaks and in dips. Those at the Fermi level are averaged over about 0.1 eV, so beside a steep edge they take in its tail.", "The empty d shell of K isn't projected on, though those of Ca, Sr and Ba are. So the other atoms' figures take in part of that weight, and can read up to about a fifth higher than they would beside one of those three.", "The rest of the states lies in shells that aren't named, such as most elements' outer s, or in no orbital, as between the atoms. Most metals' empty p shells aren't projected on, so their neighbours' counts and shares take in part of that weight.", "The remaining notes are on the crystal's structure and ground state.", "r²SCAN can give a metal moments that are too large, or that the real one lacks, and can choose the wrong order."], "caution": "The crystal's structure or ground state is in some doubt; see the notes after the results.", "values": {"filled_shells": {"K 3p": {"electrons_per_atom": 6.0, "centre_eV": -9.84, "lower_mark_eV": -10.0, "upper_mark_eV": -9.7}, "Cd 4d": {"electrons_per_atom": 9.9, "centre_eV": -5.15, "lower_mark_eV": -5.6, "upper_mark_eV": -2.9}, "F 2p": {"electrons_per_atom": 5.8, "centre_eV": -1.46, "lower_mark_eV": -3.2, "upper_mark_eV": -0.6}}, "states_at_the_fermi_level_per_eV_per_atom": 0.53, "mean_states_per_eV_per_atom_in_ranges_from_the_fermi_level": {"−1.5 to 0 eV": 1.52, "−0.3 to 0 eV": 0.56, "0 to 0.3 eV": 0.17, "0 to 1.5 eV": 0.033}, "shares_at_the_fermi_level_percent": {"F 2p": 80, "Cd 4d": 19, "the rest": 1}, "states_at_the_fermi_level_per_eV_per_atom_of_its_element": {"Cd 4d": 0.67, "F 2p": 0.71}}, "structure": {"cell": {"a": 10.523, "c": 3.552}, "sites": [["K", "2c", "1/3", "2/3", 0], ["K", "3f", 0.2812, 0, 0], ["Cd", "3g", 0.658, 0, 0.5], ["F", "3f", 0.5282, 0, 0], ["F", "3f", 0.7919, 0, 0], ["F", "6k", 0.2114, 0.4451, 0.5]], "relaxed_in": "r²SCAN", "starting_structure": "a guess, made by putting other elements into another crystal's structure, and relaxing or resizing it with learned potentials"}, "ground_state": {"method": "r²SCAN", "program": "our DFT code", "energy_above_hull_meV_per_atom": 12, "magnetic_order": "ferromagnetic", "kind_of_order_is_decided_in_this_method": false}, "notes_on_the_results": {"notes": ["Within 1.5 eV of the Fermi level the density of states, per eV and atom and averaged over about 0.1 eV, is highest (4.12) at −1.15 eV. It stays above half of that from −1.38 to −0.98 eV. Within 1.5 eV of the Fermi level it is lowest (0.000) at the upper end of that range.", "The remaining notes are on the crystal's structure and ground state.", "The magnetic order is undecided, since a rougher run with opposed spins, which are slight within the atomic spheres, ended near or below parallel spins and wasn't followed up.", "The crystal's carriers and moments are those of holes in its anions' p bands. A functional without exact exchange spreads such holes too far, and so can a hybrid on the same symmetric structure. A real crystal would probably trap them, on single anions or in bonds between two, and not be a magnetic metal."]}, "run_times": {"this_property": ["Our DFT code, r²SCAN single point with density of states (20 atoms, 160 k-points, 1,216-point k-mesh for the density of states, spin-polarised): 2.0 min on 16 vCPUs (Intel Xeon)."]}}